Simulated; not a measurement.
{"formula": "Sr2CaBi2", "space_group": "Ibam", "property": "electric field gradients and quadrupole couplings", "method": {"name": "r²SCAN+rVV10", "program": "dft", "known_error": "In our tests on 74 crystals, 83 quadrupole couplings of various elements lay typically 10% from the measured ones, and within 25% four times in five, though small ones can be far off."}, "notes": ["The gradients are for atoms at rest. Vzz is the tensor's principal value of largest size. A coupling is the size of eQVzz/h, for the isotope's tabulated quadrupole moment Q (Stone, IAEA, INDC(NDS)-0833, 2021, and for Bi arXiv:2503.19488). The gradients are calculated with harder PAW data than usual, which can change the gradients at elements other than Bi by about a tenth.", "Spin–orbit coupling is left out, which can move the gradients at and beside Bi. In our tests it moved some heavy elements' by next to nothing, and Bi's in Bi₂Se₃ by over half.", "The remaining notes are on the crystal's structure and ground state.", "Without spin–orbit coupling, the gap in r²SCAN+rVV10 of a compound of Pb, Bi or Po can be far wider than the real one, as it is in PbTe and Bi₂Te₃.", "With spin–orbit coupling a gap in r²SCAN+rVV10 is usually too narrow, so it needn't be nearer the real one than the gap without."], "caution": "Some of these results are doubtful; see the notes after them.", "structure": {"cell": {"a": 8.471, "b": 13.205, "c": 7.052}, "sites": [["Sr", "8j", 0.1462, 0.356, 0], ["Ca", "4a", 0, 0, 0.25], ["Bi", "8j", 0.2477, 0.6131, 0]], "relaxed_in": "r²SCAN+rVV10", "starting_structure": "a calculated one from the Alexandria database"}, "values": {"sites": {"Sr": {"Vzz_1e21_V_per_m2": -4.11, "asymmetry": 0.51, "isotope": "87Sr", "quadrupole_coupling_size_MHz": 30.3, "highest_NQR_line_MHz": 4.95}, "Ca": {"Vzz_1e21_V_per_m2": 1.89, "asymmetry": 0.82, "isotope": "43Ca", "quadrupole_coupling_size_MHz": 1.86, "highest_NQR_line_MHz": 0.37}, "Bi": {"Vzz_1e21_V_per_m2": -4.9, "asymmetry": 0.68, "Vzz_axis": "at 51° to its shortest bond (to Ca)", "isotope": "209Bi", "quadrupole_coupling_size_MHz": 50.0, "highest_NQR_line_MHz": 8.02}}}, "ground_state": {"method": "r²SCAN+rVV10", "program": "dft", "energy_above_hull_meV_per_atom": 57, "magnetic_order": "none"}, "notes_on_the_results": {"notes": ["By Löwdin's projections, Bi's p orbital along the axis of Vzz holds 1.38 electrons, and the two across it 1.38 each on average. These counts move charge from anions to cations, so they compare only between sites with like neighbours, and to about 0.03 electron. In our tests an imbalance of under 0.2 electron followed the gradient poorly.", "Where the asymmetry is near 1, Vzz's sign and axis say little."]}, "run_times": {"this_property": ["r²SCAN+rVV10 single point with electric field gradients (10 atoms, 120 k-points, 800 eV cutoff): 81 s on 4 vCPUs (AMD EPYC).", "r²SCAN+rVV10 single point (10 atoms, 120 k-points): 34 s on 4 vCPUs (AMD EPYC).", "Together these used 7.7 vCPU-minutes."]}}